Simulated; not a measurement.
{"formula": "VWO4", "space_group": "I4_1md", "property": "phonon spectrum", "method": {"name": "harmonic phonons by finite displacements in r²SCAN+U", "program": "Our DFT code for the forces and phonopy 4.13 for the interpolation, with our own scripts for the force constants and sums", "known_error": "In our tests of r²SCAN, 11 of 136 crystals with a measured structure had an imaginary mode, and in 7 crystals whose lowest mode was at 20i to 73i cm⁻¹, VASP's lay within 9 cm⁻¹ of it."}, "notes": ["The force constants are from frozen waves at 4 distinct wavevectors, on a superlattice that is at least 11 Å across.", "The LO–TO splitting is from Born charges and ε∞ found by perturbation theory in our DFT code with PBEsol+U, on the crystal as relaxed in PBEsol+U, with a U of 2.4 eV on V and 6.2 eV on W, so the longitudinal modes and the highest frequency are less sure than the rest.", "The zone's boundary is listed only where a wave doubles the cell.", "The dispersion's lines are in the reciprocal axes of the conventional cell, and run from Γ up to the wave that doubles the primitive cell. A point with * is interpolated, which is least sure for the lowest branches, and can make a real mode imaginary. At ζ = 0 the longitudinal modes have their shift for that direction.", "A negative frequency is an imaginary one.", "Wavevectors q are in the reciprocal axes of the conventional cell.", "The values leave out spin–orbit coupling.", "The remaining notes are on the crystal's structure and ground state.", "The gap in r²SCAN+U may be too narrow, but a U on Mo or W can also open a gap in a crystal that is really a metal.", "The magnetic orders were compared without spin–orbit coupling, which is strong on W, and can change which is lowest.", "r²SCAN+U can choose the wrong magnetic order, or give one to a crystal that really has none."], "caution": "Some of these results are doubtful; see the notes after them.", "values": {"has_imaginary_modes": null, "most_imaginary_frequency_cm-1": null, "most_imaginary_at": null, "highest_frequency_cm-1": null, "optical_frequencies_at_gamma_cm-1": null, "frequencies_at_zone_boundary_cm-1": null, "dispersion_cm-1": null, "density_of_states": null, "mean_frequency_cm-1": null, "zero_point_energy_meV_per_atom": null, "vibrational_entropy_J_per_K_mol_atoms": null, "isochoric_heat_capacity_J_per_K_mol_atoms": null}, "structure": {"cell": {"a": 6.457, "c": 6.288}, "sites": [["V", "4a", 0, 0, 0], ["W", "4a", 0, 0, 0.4857], ["O", "8b", 0, 0.2037, 0.7487], ["O", "8b", 0, 0.194, 0.2487]], "relaxed_in": "r²SCAN+U (U = 1 eV on V and 3 eV on W)", "starting_structure": "a calculated one from the Alexandria database"}, "ground_state": {"method": "r²SCAN+U", "program": "our DFT code", "energy_above_hull_meV_per_atom": 22, "magnetic_order": "ferromagnetic"}, "notes_on_the_results": {"notes": ["There are imaginary modes at 3 of the 4 wavevectors that were calculated. The lowest calculated mode is 491i cm⁻¹ at the zone-boundary point q = (0, 0, 1). It has 91% of its kinetic energy on O. O moves furthest. So the crystal, as calculated, would distort at 0 K. But the noise in the force constants is put at 0.15 eV/Å², far above the usual. With a Hubbard U that can mean that the slightest shifts rearrange the electrons, so that the forces aren't proportional to them. The size of that frequency then means little.", "The optical frequencies at Γ are without the shift of the longitudinal modes, which takes none above the highest.", "The sums over the modes don't count as values, since they need every mode to be real. With every imaginary mode, which is 2.9% of all, taken as a real one of the same size, the sums over the zone give a mean frequency of 374 cm⁻¹, a zero-point energy of 69.5 meV per atom, and at 298 K an entropy of 18.0 and a heat capacity of 18.7 J/(K·mol of atoms). The lowest gap in the spectrum runs from 632 to 645 cm⁻¹.", "With a Hubbard U, so large an imaginary mode, beside unusually noisy force constants, may mean that the electrons' calculated state is itself unstable, or nearly so, to an order of charges or orbitals that its cell or symmetry leaves out. It then doesn't show that the real crystal distorts. So none of its frequencies counts as a value.", "The forces are those of its calculated ferromagnetic order at 0 K.", "The remaining notes are on the crystal's structure and ground state.", "The crystal lies 22 meV per atom above another structure of this formula, one built by analogy with a form of CrWO₄, in space group Cmmm.", "The gap depends on the magnetic order: on the k-points of the final runs in r²SCAN+U, an order with opposed spins at +3.9 meV per V or W atom has a gap about 0.5 eV wider than the given order's."]}, "run_times": {"this_property": ["Our DFT code, r²SCAN+U single point (12 atoms, 8×8×8 k-mesh, spin-polarised): 48 s on 4 vCPUs (AMD EPYC).", "Our DFT code, r²SCAN+U single point, 49 runs (spin-polarised): from 62 s (12 atoms, 8×8×8 k-mesh) to 4.5 min (24 atoms, 256 k-points) on 16 vCPUs (AMD EPYC), summing to 2.3 h.", "Our DFT code, PBEsol+U single point, 6 runs (12 atoms, spin-polarised): from 6 s (45 k-points, light settings) to 22 s (360 k-points) on 4 vCPUs (AMD EPYC), summing to 73 s.", "Our DFT code, PBEsol+U search for the lowest filling of the orbitals, 2 runs (12 atoms, 3×3×3 k-mesh, spin-polarised, light settings): 5 to 55 s each on 4 vCPUs (AMD EPYC).", "Our DFT code, PBEsol+U relaxation (12 atoms, 192 k-points, spin-polarised, 6 steps): 28 s on 4 vCPUs (AMD EPYC).", "Our DFT code, PBEsol+U single point with band energies (12 atoms, 7×7×7 k-mesh, bands at 97 k-points, spin-polarised): 17 s on 16 vCPUs (AMD EPYC).", "Our DFT code, PBEsol+U single point with band energies (12 atoms, 7×7×7 k-mesh, bands at 5 k-points, spin-polarised): 18 s on 4 vCPUs (AMD EPYC).", "Our DFT code, PBEsol+U DFPT permittivity and Born charges with their ground state (12 atoms, 7×7×7 k-mesh, 8×8×8 k-mesh for the field's response in a reduced basis, 10×10×10 k-mesh for the sum of the electric susceptibility, spin-polarised): 3.0 min on 16 vCPUs (AMD EPYC).", "phonopy, phonon spectrum and thermal properties from given force constants (12 atoms): 4 s on 4 vCPUs (AMD EPYC).", "phonopy, phonon density of states from given force constants (12 atoms): 3 s on 4 vCPUs (AMD EPYC).", "phonopy, phonon dispersion from given force constants (12 atoms): 2 s on 4 vCPUs (AMD EPYC).", "Together these used 39 vCPU-hours."]}}